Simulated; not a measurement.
{"title": "the dangling bond of (*Si)₂(*SiH)Si• taking Cl from HCl, on Si(100)-(2×1), with one H on each dimer atom", "sort": "a dangling bond's halogenation", "process": "chemical etching, by neutral molecules or atoms in a vacuum, with no ions, light or solvent", "equation": "(*Si)₂(*SiH)Si• + HCl(g) → (*Si)₂(*SiH)SiCl + H(g)", "notation": "A star marks an atom that is bound to the rest of the solid, a dot a dangling bond, and (g) one molecule or atom in the gas.", "surface": "Si(100)-(2×1), with one H on each dimer atom. On the reacting Si atom, H was taken off, which leaves a dangling bond.", "molecules": ["HCl, hydrogen chloride"], "series": [{"series": "A dangling bond takes a halogen from a molecule (the surface: Si(100)-(2×1), with one H on each dimer atom; the site: 1; the atom's end groups: none; the atom's bonds to the solid: 3)", "what_changes": "the etchant", "here": "HCl"}, {"series": "A dangling bond takes a halogen from a molecule (the etchant: HCl; the atom's end groups: none; the atom's bonds to the solid: 3)", "what_changes": "the surface and its site", "here": "Si(100)-(2×1), with one H on each dimer atom; site 1; (*Si)₂(*SiH)Si"}], "method": {"slab": "The slab was cut from the bulk crystal, with 7 atomic layers and an H-capped back. The lowest 2 layers and their H are held. For this record DFT relaxed all but the 32 held atoms of the slab's 79 (Si₅₆H₂₃), in a periodic cell of 10.87 by 10.87 Å at 90° (1.18 nm²) that is 27.5 Å high. The cell's sides and the held atoms' places were set beforehand, with our DFT code, another plane-wave PAW code.", "dft": "Plane-wave PAW DFT in VASP 6.6.1, with a cutoff of 500 eV, a 2×2 mesh of k-points shifted from Γ by 0.5 and 0.5 of a step, Gaussian smearing of 0.01 eV and a dipole correction. Each gas is one molecule in a box, at the same cutoff. The PAW datasets are VASP's Cl_h, H_GW and Si, whose projectors are applied in real space on slabs. Structures were converged on r²SCAN+rVV10's own forces, to 0.03 eV/Å unless a doubt says otherwise, by our optimiser, in which a learned potential only chooses the next point. Each energy is then a single point from a fresh start, with its total moment held at a whole number. Where a closed shell on a slab had orbitals that polarise easily, or a narrow gap, a start with opposed moments was tried too, and a triplet if that won, if the gap was narrow or, in r²SCAN+rVV10, if one atom had filled and empty levels close together. A molecule with a small gap was tried at other total moments. Other methods began from r²SCAN+rVV10's moments, and on a slab kept an open shell's total. The lowest state is given, and that search can miss a lower one. The values in HSE06-D3(BJ), rev-vdW-DF2 and RPBE are such single points on r²SCAN+rVV10's structures, and not those methods' own minima or saddles. RPBE has no dispersion term, so can put a state that dispersion binds, as it does a large adsorbed molecule, far too high. Short launches in RPBE start each run, seed its spins, and print the charges of r²SCAN+rVV10's orbitals, which they then hold still. Their energies and forces, of which VASP can warn, aren't used. HSE06's exact exchange is on VASP's coarser grid (PRECFOCK = Fast), which by an estimate puts about 1% of such cases off by 0.02 to 0.05 eV, or over 10% of a small value.", "search": "Paths were searched with the potential PET-MAD (PET-MAD-S 1.6, learned from r²SCAN without spin), with D3(BJ) added. From 1 choice of reacting atoms it relaxed 112 poses with the bonds half made, tried to climb from 16 of them to saddles, and drove the bonds from 26 other starts, and found 1 path. One of the lowest paths was then tried in DFT. Each saddle has a negative curvature in DFT, and was followed down on both sides. A lower path, or another reaction altogether, may exist. Any barrier between the gas and the path's start wasn't searched for in DFT. Beside those counts, a second search from 34 new starts, with another learned potential, offered DFT one further path. The path that is given came from it. The lowest product was also sought by a second search, from new starts.", "clusters": "A value “on a cluster” is the slab's in HSE06-D3(BJ), plus the named method's less HSE06-D3(BJ)'s on H10ClSi4, which is cut from each structure around the reacting atoms, with H on its 8 cut bonds. A gas is its own cluster. Those runs are PySCF's, all-electron and scalar-relativistic (X2C), with density fitting and no counterpoise correction. The functionals are in x2c-TZVPPall with added diffuse functions, and the VV10 and rVV10 terms are evaluated on densities that were converged without them. CCSD(T) is on restricted Hartree–Fock orbitals in x2c-TZVPPall, with a frozen core, and without the empty natural orbitals that MP2 and HSE06 hardly fill. MP2 adds those orbitals and the step to x2c-QZVPPall with diffuse functions, without extrapolating. Whatever the cluster leaves out, such as most of a molecule's binding by dispersion, stays the hybrid's. As a test of the cut, the change from r²SCAN+rVV10 to HSE06-D3(BJ) in the barrier differs by 0.07 eV between cluster and slab, or 10% of that value. In six steps of deposition, ωB97M-V's values on a cluster lay a mean 0.07 eV (6%) from its values on the whole slab in our DFT code, mostly binding more, and 0.19 eV (25%) for one adsorption.", "zero_point_terms": "They are harmonic, from the vibrations of 7 atoms at and around the reacting bonds, with all the others held. DFT's are from central differences of 0.03 Å, which soften the turning of an X–H, so that a free H₂'s or HF's reads up to about 200i cm⁻¹. "}, "known_errors": ["For five abstractions of H from silanes and germane by H or Br atoms in the gas, whose measured activation energies are 0.03 to 0.22 eV, r²SCAN+rVV10 and HSE06-D3(BJ) gave no barrier, and CCSD(T) on r²SCAN+rVV10's paths was 67% too low, so all missed our mark. These checks, and any counts of repeated searches, are from calculations in our DFT code, another code. The quickest 26 of 28 steps that were searched afresh in both codes had the same sort of outcome, though in one a search found only a part of the path. Their r²SCAN+rVV10 barriers and other energies differed by a mean 0.018 eV (under 2%), and by at most 0.05 eV but for two reaction energies (0.13 and 0.28 eV), whose searches probably found different products. The other 2 weren't compared.", "In a random 44 steps with a whole barrier, a harder search from another seed moved that by a mean 0.04 eV (3%), and lowered no highest saddle by over 0.05 eV, but in two it found only a barrier 0.3 or 0.5 eV (5 or 48%) higher. Of eight with a partial or stray path, it lowered one by 1.05 eV (75% of those barriers' mean). Of 11 with no barrier, it gave a saddle in one. ", "Energies are electronic ones, extrapolated to no smearing, with no zero-point, thermal or entropy terms and no spin–orbit coupling. They hold for this slab and coverage, and the slab's size wasn't varied for this case."], "doubts": ["Semilocal DFT spreads an unpaired electron too widely, which usually lowers a radical's barriers, and can remove them.", "This is the flat monohydride, whereas a wafer that was last cleaned in HF is rougher and richer in H."], "reacting_bonds": {"mechanism_searched": "The reacting Si atom takes Cl from the molecule, whose rest leaves as a radical. Its taking H instead wasn't searched, and may be easier.", "site_and_mechanism": "directly", "bonds_to_form": ["Si49–Cl80"], "bonds_to_break": ["Cl80–H81"]}, "outcome": "One saddle was found on the path.", "values": [{"quantity": "barrier", "definition": "The energy of the saddle less that of the adsorbed complex. The path itself starts 0.07 eV above the latter, and no barrier between those two was calculated.", "eV": {"r²SCAN+rVV10": 0.75, "CCSD(T) on a cluster": 1.03, "HSE06-D3(BJ)": 0.9, "rev-vdW-DF2": 0.74, "RPBE": 0.78, "ωB97M-V on a cluster": 0.97}, "agreement": "The slab's 3 methods with dispersion span 0.16 eV, or 21% of r²SCAN+rVV10's value.", "zero_point_term_to_add_eV": {"r²SCAN+rVV10": -0.13}}, {"quantity": "saddle's energy from the gas", "definition": "The energy of the saddle less that of the reactants apart. It's negative where the saddle lies below the gas's level.", "eV": {"r²SCAN+rVV10": 0.52, "CCSD(T) on a cluster": 0.87, "HSE06-D3(BJ)": 0.63, "rev-vdW-DF2": 0.49, "RPBE": 0.81, "ωB97M-V on a cluster": 0.8}, "agreement": "The slab's 3 methods with dispersion agree on the sign, and span 0.14 eV, or 27% of r²SCAN+rVV10's value. RPBE, without dispersion, has the same sign as r²SCAN+rVV10.", "zero_point_term_to_add_eV": {"r²SCAN+rVV10": -0.12}}, {"quantity": "reverse barrier", "definition": "The energy of the saddle less that of the path's end.", "eV": {"r²SCAN+rVV10": 0.23, "CCSD(T) on a cluster": 0.54, "HSE06-D3(BJ)": 0.36, "rev-vdW-DF2": 0.11, "RPBE": 0.22, "ωB97M-V on a cluster": 0.53}, "agreement": "The slab's 3 methods with dispersion span 0.25 eV, or 109% of r²SCAN+rVV10's value.", "zero_point_term_to_add_eV": {"r²SCAN+rVV10": 0.01}}, {"quantity": "largest rise", "definition": "Each method's own largest rise from one state to a later one, between the reactants and the products, among the states that it calculated. In r²SCAN+rVV10 it's from the adsorbed complex to the saddle.", "eV": {"r²SCAN+rVV10": 0.75, "CCSD(T) on a cluster": 1.03, "HSE06-D3(BJ)": 0.9, "rev-vdW-DF2": 0.74, "RPBE": 0.81, "ωB97M-V on a cluster": 0.97}, "agreement": "The slab's 3 methods with dispersion span 0.16 eV, or 21% of r²SCAN+rVV10's value.", "zero_point_term_to_add_eV": {"r²SCAN+rVV10": -0.13}}, {"quantity": "adsorption energy", "definition": "The energy of the adsorbed complex less that of the reactants apart. It's negative where the gas binds, before it reacts. Only places near the reacting sites were searched.", "eV": {"r²SCAN+rVV10": -0.23, "CCSD(T) on a cluster": -0.16, "HSE06-D3(BJ)": -0.27, "rev-vdW-DF2": -0.25, "RPBE": 0.04, "ωB97M-V on a cluster": -0.18}, "agreement": "The slab's 3 methods with dispersion agree on the sign, and span 0.04 eV, or 17% of r²SCAN+rVV10's value. RPBE, without dispersion, has the opposite sign to r²SCAN+rVV10.", "zero_point_term_to_add_eV": {"r²SCAN+rVV10": 0.01}}, {"quantity": "reaction energy", "definition": "The energy of the products apart less that of the reactants apart. It's negative where the step releases energy. The surface after was relaxed from this path's end, and may not be in its lowest form.", "eV": {"r²SCAN+rVV10": 0.31, "CCSD(T) on a cluster": 0.32, "HSE06-D3(BJ)": 0.28, "rev-vdW-DF2": 0.41, "RPBE": 0.57, "ωB97M-V on a cluster": 0.24}, "agreement": "The slab's 3 methods with dispersion agree on the sign, and span 0.13 eV, or 42% of r²SCAN+rVV10's value. RPBE, without dispersion, has the same sign as r²SCAN+rVV10.", "zero_point_term_to_add_eV": {"r²SCAN+rVV10": -0.14}}, {"quantity": "reaction energy before anything leaves", "definition": "The energy of the path's end less that of the reactants apart.", "eV": {"r²SCAN+rVV10": 0.29, "CCSD(T) on a cluster": 0.33, "HSE06-D3(BJ)": 0.27, "rev-vdW-DF2": 0.38, "RPBE": 0.59, "ωB97M-V on a cluster": 0.27}, "agreement": "The slab's 3 methods with dispersion agree on the sign, and span 0.11 eV, or 38% of r²SCAN+rVV10's value. RPBE, without dispersion, has the same sign as r²SCAN+rVV10.", "zero_point_term_to_add_eV": {"r²SCAN+rVV10": -0.13}}, {"quantity": "desorption energy of what leaves", "definition": "The energy of the products apart less that of the path's end. It includes the surface's relaxation afterwards, and no barrier to it was searched for.", "eV": {"r²SCAN+rVV10": 0.02, "CCSD(T) on a cluster": -0.01, "HSE06-D3(BJ)": 0.0, "rev-vdW-DF2": 0.03, "RPBE": -0.03, "ωB97M-V on a cluster": -0.04}, "agreement": "The slab's 3 methods with dispersion span 0.03 eV.", "zero_point_term_to_add_eV": {"r²SCAN+rVV10": -0.01}}], "rate_constants": {"about": "log₁₀ of rates in s⁻¹ over one saddle at one site, by harmonic transition-state theory. Each takes its method's energies, and r²SCAN+rVV10's quantum vibrations of the atoms that the zero-point terms cover, with those under 50 cm⁻¹ raised to that. The spread is that of the methods with dispersion. It isn't the whole error, since tunnelling, other paths, anharmonic motion and the other atoms' entropy are left out. None is given where a barrier is too low for the theory, or from a molecule that the method binds by under 3kT. They haven't been checked against measurements, and aren't rates of growth or etching.", "tables": [{"of": "From the gas over the saddle. It's for a free site and an ideal gas at 1 Torr, and holds while adsorbed molecules mostly desorb again. None is given where they would mostly fill the site.", "rates": [{"celsius": 25, "log10_per_second": {"r²SCAN+rVV10": -3.3, "CCSD(T) on a cluster": -9.2, "HSE06-D3(BJ)": -5.2, "rev-vdW-DF2": -2.8, "RPBE": -8.3, "ωB97M-V on a cluster": -8.0}, "spread_in_decades": 6.4}, {"celsius": 250, "log10_per_second": {"r²SCAN+rVV10": -0.1, "CCSD(T) on a cluster": -3.5, "HSE06-D3(BJ)": -1.3, "rev-vdW-DF2": 0.1, "RPBE": -3.0, "ωB97M-V on a cluster": -2.8}, "spread_in_decades": 3.6}, {"celsius": 600, "log10_per_second": {"r²SCAN+rVV10": 1.7, "CCSD(T) on a cluster": -0.3, "HSE06-D3(BJ)": 1.1, "rev-vdW-DF2": 1.9, "RPBE": 0.0, "ωB97M-V on a cluster": 0.1}, "spread_in_decades": 2.2}]}, {"of": "From the adsorbed complex over the saddle. The molecule can desorb instead, so this doesn't rank gases by how readily they react.", "rates": [{"celsius": 25, "log10_per_second": {"r²SCAN+rVV10": 2.2, "CCSD(T) on a cluster": -2.6, "HSE06-D3(BJ)": -0.4, "rev-vdW-DF2": 2.3, "RPBE": null, "ωB97M-V on a cluster": -1.6}, "spread_in_decades": 4.9}, {"celsius": 250, "log10_per_second": {"r²SCAN+rVV10": 6.9, "CCSD(T) on a cluster": 4.1, "HSE06-D3(BJ)": 5.4, "rev-vdW-DF2": 6.9, "RPBE": null, "ωB97M-V on a cluster": 4.7}, "spread_in_decades": 2.8}, {"celsius": 600, "log10_per_second": {"r²SCAN+rVV10": null, "CCSD(T) on a cluster": null, "HSE06-D3(BJ)": 8.5, "rev-vdW-DF2": 9.4, "RPBE": null, "ωB97M-V on a cluster": null}}]}]}, "notes": ["A separate search over sites and conformers found no product of this equation alone that lies more than 0.05 eV below this path's."], "states": {"about": "All of these are r²SCAN+rVV10's, unless a key names another method. An atom's number is its place in the cell, and a bonded neighbour is any atom within about 1.3 times the sum of the covalent radii, which at a saddle can be a mere contact. Energies count from the surface before the step, with any arriving gas far away. An imaginary wavenumber is from DFT's curvature along a direction that the optimiser's model gave, so its size is roughly a lower limit. Stiff vibrations are the harmonic ones above 1300 cm⁻¹, of the atoms around the reacting bonds alone. An atom's moment is that within its Voronoi cell. A slab's gap and edges are those of the whole thin slab at its k-points, surface states and underside included, so they aren't the material's own. Those points omit Γ, so they can overstate even the slab's gap, and serve only to compare states. Where a molecule has no bound empty level, its LUMO is a state of its box. The dipole is the whole cell's, and is positive where its positive end is on top. Bader's charges are left out where their basins were doubtful, and on a slab with covalent bonds between like atoms, where their signs can mislead. Hirshfeld's are on another scale, and are usually several times smaller. ", "in_order": [{"state": "the surface before the step", "is": "a minimum", "stiff_vibrations_per_cm": [2159], "bonded_neighbours_Å": {"Si49": "Si48 2.34, Si41 2.34, Si52 2.40"}, "hirshfeld_charges_e": {"Si49": 0.01}, "moments_muB": {"cell": 1.0, "Si49": 0.67}, "gap_eV": {"r²SCAN+rVV10": 1.12, "HSE06-D3(BJ)": 1.47}, "band_edges_from_the_vacuum_eV": {"r²SCAN+rVV10": {"highest_filled": -5.1, "lowest_empty": -3.97}, "HSE06-D3(BJ)": {"highest_filled": -5.29, "lowest_empty": -3.82}}, "dipole_e_Å": 0.03}, {"state": "the arriving gas", "is": "a molecule of HCl", "lengths_Å": {"Cl80–H81": 1.28}, "stiff_vibrations_per_cm": [2979], "bonded_neighbours_Å": {"Cl80": "H81 1.28", "H81": "Cl80 1.28"}, "hirshfeld_charges_e": {"Cl80": -0.11, "H81": 0.11}, "homo_lumo_gap_eV": {"r²SCAN+rVV10": 7.79, "HSE06-D3(BJ)": 8.3}}, {"state": "the adsorbed complex", "is": "a minimum off the path, the lowest that was found with the gas whole, which may lie at another site", "energy_eV": -0.23, "lengths_Å": {"Cl80–H81": 1.31, "H81–Si49": 2.36, "Cl80–Si49": 3.65}, "stiff_vibrations_per_cm": [2165, 2420], "bonded_neighbours_Å": {"Si49": "Si41 2.34, Si48 2.34, Si52 2.39", "Cl80": "H81 1.31", "H81": "Cl80 1.31"}, "hirshfeld_charges_e": {"Si49": 0.03, "Cl80": -0.1, "H81": 0.04}, "moments_muB": {"cell": 1.0, "Si49": 0.48, "H81": 0.15}, "gap_eV": {"r²SCAN+rVV10": 1.04, "HSE06-D3(BJ)": 1.38}, "dipole_e_Å": -0.14}, {"state": "the path's start", "is": "a minimum", "energy_eV": -0.16, "lengths_Å": {"Si49–Cl80": 3.78, "Cl80–H81": 1.28}}, {"state": "the saddle", "is": "a saddle", "energy_eV": 0.52, "lengths_Å": {"Si49–Cl80": 2.26, "Cl80–H81": 1.66}, "angles_deg": {"H81–Cl80–Si49": 177}, "imaginary_wavenumber_per_cm": 652, "stiff_vibrations_per_cm": [2163], "bonded_neighbours_Å": {"Si49": "Cl80 2.26, Si48 2.34, Si41 2.34, Si52 2.41", "Cl80": "H81 1.66, Si49 2.26", "H81": "Cl80 1.66"}, "hirshfeld_charges_e": {"Si49": 0.08, "Cl80": -0.09, "H81": -0.01}, "moments_muB": {"cell": 1.0, "H81": 0.59, "Si49": 0.23}, "gap_eV": {"r²SCAN+rVV10": 1.55, "HSE06-D3(BJ)": 1.92}, "dipole_e_Å": -0.11}, {"state": "the path's end", "is": "a minimum", "energy_eV": 0.29, "lengths_Å": {"Si49–Cl80": 2.08, "Cl80–H81": 2.87}, "stiff_vibrations_per_cm": [2161], "bonded_neighbours_Å": {"Si49": "Cl80 2.08, Si48 2.35, Si41 2.35, Si52 2.41", "Cl80": "Si49 2.08", "H81": "none"}, "hirshfeld_charges_e": {"Si49": 0.1, "Cl80": -0.12, "H81": 0.0}, "moments_muB": {"cell": 1.0, "H81": 0.98}, "gap_eV": {"r²SCAN+rVV10": 1.67, "HSE06-D3(BJ)": 2.1}, "dipole_e_Å": -0.11}, {"state": "the surface after the step", "is": "a minimum", "lengths_Å": {"Si49–Cl80": 2.08}, "stiff_vibrations_per_cm": [2164], "bonded_neighbours_Å": {"Si49": "Cl80 2.08, Si48 2.35, Si41 2.35, Si52 2.41", "Cl80": "Si49 2.08"}, "hirshfeld_charges_e": {"Si49": 0.1, "Cl80": -0.12}, "gap_eV": {"r²SCAN+rVV10": 1.67, "HSE06-D3(BJ)": 2.1}, "band_edges_from_the_vacuum_eV": {"r²SCAN+rVV10": {"highest_filled": -5.46, "lowest_empty": -3.78}, "HSE06-D3(BJ)": {"highest_filled": -5.71, "lowest_empty": -3.61}}, "dipole_e_Å": -0.09}, {"state": "the leaving gas", "is": "an atom of H", "bonded_neighbours_Å": {"H81": "none"}, "hirshfeld_charges_e": {"H81": 0.0}, "moments_muB": {"molecule": 1.0, "H81": 1.0}}]}, "structures": {"about": "Positions in Å of the reacting groups and the atoms that hold them, with the vacuum along +z. The minima and saddles are r²SCAN+rVV10's. The slab is periodic in its plane, so two bonded atoms may be printed a cell apart.", "the path's start": "Si41 4.16 6.73 13.73; Si48 1.43 4.01 13.72; Si49 3.25 4.91 14.89; Si52 4.94 3.22 14.94; Cl80 2.68 7.82 17.23; H81 1.94 8.81 17.56", "the saddle": "Si41 4.16 6.73 13.70; Si48 1.42 4.00 13.70; Si49 3.23 4.92 14.87; Si52 4.93 3.22 14.94; Cl80 2.59 5.53 16.96; H81 2.06 5.97 18.46", "the path's end": "Si41 4.16 6.73 13.71; Si48 1.42 3.99 13.71; Si49 3.23 4.92 14.89; Si52 4.93 3.22 14.94; Cl80 2.69 5.45 16.84; H81 1.86 6.45 19.39"}, "run_times": ["search for the step's paths with the learned potential PET-MAD and D3(BJ) (81 atoms): 2,550 s on 16 vCPUs (AMD EPYC).", "starts for a second search with the learned potential PET-MAD and D3(BJ) (81 atoms): 293 s on 8 vCPUs (AMD EPYC).", "searches for saddles and their ends with a learned potential, and not DFT (81 atoms): 35 s on one shared H100.", "single points on a second search's paths with the learned potential PET-MAD and D3(BJ) (81 atoms): 25 s on 4 vCPUs (Intel Xeon).", "search for the lowest product with the learned potential PET-MAD and D3(BJ) (81 atoms): 80 s on 16 vCPUs (Intel Xeon).", "first guesses at the step's saddles with the learned potential PET-MAD and D3(BJ) (81 atoms): 126 s on 16 vCPUs (Intel Xeon).", "relaxations with a learned potential, and not DFT (80 atoms): 17 s on one shared H100.", "checks of the proposed structures with the learned potential PET-MAD and D3(BJ) (81 atoms): 19 s on 8 vCPUs (Intel Xeon).", "single points of a molecule or a capped cluster in HSE06-D3(BJ), ωB97M-V, r²SCAN+rVV10, in a triple-zeta basis, in PySCF, 7 runs (1 to 15 atoms): 6 to 259 s each on 8 vCPUs (AMD EPYC, Intel Xeon).", "CCSD(T) of a molecule or a capped cluster in a triple-zeta basis, with MP2 in a quadruple-zeta one, in PySCF, 4 runs (13 to 15 atoms): 189 to 476 s each on 16 vCPUs (AMD EPYC).", "CCSD(T) of a molecule or a capped cluster in a triple-zeta basis, with MP2 in a quadruple-zeta one, in PySCF, 3 runs (1 to 14 atoms): 4 to 144 s each on 8 vCPUs (AMD EPYC, Intel Xeon)."]}